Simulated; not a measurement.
{"formula": "C11H12Cl2N2OS2", "space_group": "P-1", "property": "refractive index and optical absorption", "method": {"name": "r²SCAN+rVV10 by independent particles, moved to HSE06's gap, without excitons, local fields, phonons or spin–orbit coupling", "program": "dft", "known_error": "In our tests on three crystals of molecules or rare-gas atoms the refractive index was 6 to 9% too high, partly because their relaxed cells are denser than the measured ones."}, "notes": ["Local fields, which are strong in a molecule or a molecular ion, would lower the index most along its bonds, and can halve the birefringence, though they hardly changed a carbonate's.", "The onsets rest on HSE06's gap, which is too narrow in such crystals, and leave out excitons, which lower a real edge and so take back much of that error, or reverse it. In our two tests, that gap lay 0.3 and 0.4 eV above the measured edge of absorption.", "Coordinates of k are in the reciprocal axes of the conventional cell.", "The remaining notes are on the crystal's structure and ground state.", "In a crystal of molecules, the gap in r²SCAN+rVV10 was typically 35 to 45% narrower than by G₀W₀ in our tests."], "structure": {"cell": {"a": 8.769, "b": 8.965, "c": 10.069, "alpha": 66.56, "beta": 68.85, "gamma": 74.16}, "sites": [["C", "2i", 0.1079, 0.4683, 0.2339], ["C", "2i", 0.1245, 0.4003, 0.3789], ["C", "2i", 0.1305, 0.0236, 0.6521], ["C", "2i", 0.1842, 0.0676, 0.2], ["C", "2i", 0.2198, 0.5674, 0.1189], ["C", "2i", 0.2446, 0.1767, 0.815], ["C", "2i", 0.2521, 0.4324, 0.4106], ["C", "2i", 0.263, 0.3804, 0.5674], ["C", "2i", 0.3479, 0.5992, 0.1505], ["C", "2i", 0.3643, 0.5324, 0.2955], ["C", "2i", 0.3756, 0.8313, 0.5096], ["H", "2i", 0.006, 0.4473, 0.2101], ["H", "2i", 0.0335, 0.3271, 0.4681], ["H", "2i", 0.1366, 0.1869, 0.1298], ["H", "2i", 0.1887, 0.0753, 0.3037], ["H", "2i", 0.1792, 0.0724, 0.8882], ["H", "2i", 0.1943, 0.2783, 0.8591], ["H", "2i", 0.308, 0.0254, 0.1374], ["H", "2i", 0.376, 0.1412, 0.8094], ["H", "2i", 0.4075, 0.9406, 0.4125], ["H", "2i", 0.4017, 0.7224, 0.4776], ["H", "2i", 0.4426, 0.8134, 0.5885], ["H", "2i", 0.4643, 0.5574, 0.3192], ["O", "2i", 0.2995, 0.4744, 0.6095], ["N", "2i", 0.2228, 0.2301, 0.6651], ["N", "2i", 0.2542, 0.1013, 0.6056], ["S", "2i", 0.0646, 0.9125, 0.2391], ["S", "2i", 0.1569, 0.852, 0.6013], ["Cl", "2i", 0.1958, 0.6513, 0.9398], ["Cl", "2i", 0.4835, 0.7293, 0.0106]], "relaxed_in": "r²SCAN+rVV10", "starting_structure": "a measured one from the Crystallography Open Database"}, "values": {"refractive_index_at_long_wavelengths": 1.81, "electronic_permittivity": 3.28, "refractive_index_at_589_nm": 1.86, "refractive_index_at_589_nm_by_polarisation": {"at 49° from b": 1.71, "at 11° from c": 1.88, "at 48° from b": 1.98}, "birefringence_at_long_wavelengths": 0.24, "birefringence_at_589_nm": 0.274, "abbe_number": 22, "onset_of_direct_absorption_at_1_per_μm_eV": 3.96, "onset_above_band_gap_eV": 0.0, "onset_of_direct_absorption_at_10_per_μm_eV": 4.06, "direct_absorption_at_589_nm_per_μm": 0, "efficiency_of_an_ideal_solar_cell_0.5_μm_thick_by_direct_absorption_percent": 0.0}, "ground_state": {"method": "r²SCAN+rVV10", "program": "dft", "energy_above_hull_meV_per_atom": 317, "magnetic_order": "none"}, "notes_on_the_results": {"notes": ["Every transition is moved up by 0.86 eV, which makes the least direct gap 3.96 eV, as in HSE06. That is also its band gap.", "The transition across r²SCAN+rVV10's least direct gap, at the zone-boundary point k = (0.5, 0.5, 0), is weak: its Kane energy 2|p|²/m is 0.48 eV, as a mean over polarisations. The first transition at that point whose mean Kane energy is 1 eV or more lies 1.24 eV higher.", "Some polarisation reaches 1 per μm at 3.96 eV, and at 4.69 eV all of them do, a spread of 0.73 eV. The first polarisation lies at 38° from b and the last at 42° from b, 63° apart.", "Up to 11 eV, the mean ε₂, smoothed by 0.1 eV, has peaks of 1.2 at 4.2 eV, 3.3 at 5.2 eV, 3.6 at 5.8 eV and 2.6 at 9.5 eV.", "The remaining notes are on the crystal's structure and ground state.", "Its volume ends 5% smaller than in the measured structure from which it began. The calculation leaves out thermal and zero-point expansion."]}, "run_times": {"this_property": ["HSE06 single point with band energies (60 atoms, 12 k-points, bands at 6 k-points): 43 s on 32 vCPUs (Intel Xeon).", "r²SCAN+rVV10 single point with independent-particle optics (60 atoms, 36 k-points, 253 bands, k·p interpolation between the k-points): 51 s on 16 vCPUs (AMD EPYC).", "r²SCAN+rVV10 single point with independent-particle optics (60 atoms, 36 k-points, 1 k-point for the optics, 87 empty bands): 28 s on 16 vCPUs (AMD EPYC).", "Together these used 44 vCPU-minutes."]}}